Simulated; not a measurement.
{"formula": "GdInI", "space_group": "P-3m1", "property": "refractive index and optical absorption", "method": {"name": "r²SCAN+rVV10 by independent particles, moved to HSE06's gap, without excitons, local fields, phonons or spin–orbit coupling", "program": "dft", "known_error": "We have no test on magnets, and in our tests on 54 other crystals with direct gaps over 1.2 eV, it missed the refractive index measured below the gap by 3% on average."}, "notes": ["The remaining notes are on the crystal's structure and ground state.", "r²SCAN+rVV10 can choose the wrong magnetic order, or give one to a crystal that really has none."], "caution": "Some of these results are doubtful; see the notes after them.", "structure": {"cell": {"a": 4.495, "c": 11.423}, "sites": [["Gd", "2c", 0, 0, 0.1898], ["In", "2d", "1/3", "2/3", 0.0421], ["I", "2d", "1/3", "2/3", 0.6453]], "relaxed_in": "r²SCAN+rVV10", "starting_structure": "a calculated one, made by putting other elements into a structure from the Materials Project or the Crystallography Open Database and relaxing it with the learned potential PET-OMat"}, "values": {"refractive_index_at_long_wavelengths": 3.82, "electronic_permittivity": 14.6, "refractive_index_at_589_nm": 2.69, "refractive_index_at_589_nm_by_polarisation": {"across c": 2.37, "along c": 3.47}, "birefringence_at_long_wavelengths": 0.738, "birefringence_at_589_nm": 1.182, "abbe_number": null, "onset_of_direct_absorption_at_1_per_μm_eV": 0.48, "onset_above_band_gap_eV": 0.29, "onset_of_direct_absorption_at_10_per_μm_eV": 1.18, "direct_absorption_at_589_nm_per_μm": 47, "efficiency_of_an_ideal_solar_cell_0.5_μm_thick_by_direct_absorption_percent": 1.0}, "ground_state": {"method": "r²SCAN+rVV10", "program": "dft", "energy_above_hull_meV_per_atom": 33, "magnetic_order": "antiferromagnetic"}, "notes_on_the_results": {"notes": ["Every transition is moved up by 0.09 eV, which makes the least direct gap 0.46 eV, as in HSE06. The band gap in HSE06 is 0.19 eV, and without phonons nothing is absorbed between the two.", "The transition across r²SCAN+rVV10's least direct gap is weak: its Kane energy 2|p|²/m is 0.16 eV, as a mean over polarisations (0.24 across c and 0.00 along c). The first transition at that point whose mean Kane energy is 1 eV or more lies 0.72 eV higher.", "Some polarisation reaches 1 per μm at 0.46 eV, and at 1.05 eV all of them do, a spread of 0.59 eV. By axis, it is first reached at 0.47 eV across c and 1.05 eV along c.", "Up to 7 eV, the mean ε₂, smoothed by 0.1 eV, has a peak of 18 at 1.8 eV.", "Light of 589 nm lies above the direct gap, so the index there is the real part of a complex one, which we haven't tested and which can change fast with the wavelength. The mean index doesn't rise from 656 nm to 486, where it is 3.64 and 2.44, so it has no Abbe number.", "Sunlight (AM1.5G) offers 69.0 mA/cm² above the band gap of 0.19 eV, of which a film 500 nm thick on a mirror, with no reflection at its front, absorbs 63.4 by direct transitions. With only the radiative loss of a perfect absorber with that gap, a film's efficiency would be 1.0%.", "In a magnet one shift for all transitions is crude, and those within an ion's own shell, which colour many such crystals, are missing. Its magnetic order, with its orbitals, has less symmetry than the given structure, and so adds to any difference between polarisations. Domains, or warmth, would average that part out. Local fields would lower the index and the absorption most for light polarised perpendicular to its layers. In our tests on four layered semiconductors, that index less the one within the layers was 0.2 to 0.6 too high, so a large birefringence may be half the real one, and a small one many times too small or of the wrong sign. If p, d or f levels of I form a band edge, spin–orbit coupling mixes them, which can brighten a weak or forbidden transition, though not one that parity forbids, and can shrink the spread between polarisations. r²SCAN+rVV10 misplaces the f levels of Gd, so the transitions from or to them are unreliable.", "The order of its spins splits polarisations that the given structure makes alike, so the spread of the onsets is unsure, and the birefringence may owe something to that order.", "Where absorption is strong near so narrow a direct gap, a small error in that gap changes the index greatly, even at long wavelengths. So the index, the permittivity and any birefringence may be far off.", "The onsets share the error of HSE06's gap. In our tests on 27 semiconductors to which it gave under 1 eV, HSE06 missed the measured gap by 0.2 eV on average.", "The remaining notes are on the crystal's structure and ground state.", "A non-collinear magnetic order, of which none was calculated, is likely to be lower.", "In r²SCAN+rVV10, a gap as narrow as this crystal's is often half the real one, or less."]}, "run_times": {"this_property": ["HSE06 single point with band energies, 3 runs (12 atoms, 25 k-points, spin-polarised): from 39 s (bands at 5 k-points) to 1.7 min (bands at 8 k-points) on 16 vCPUs (AMD EPYC), summing to 3.5 min.", "PBEsol+U single point, 2 runs (12 atoms, 10 k-points, spin-polarised): 7 to 13 s each on 4 vCPUs.", "PBEsol+U search for the lowest filling of the orbitals (12 atoms, 10 k-points, spin-polarised, light settings): 53 s on 4 vCPUs (Intel Xeon 6975P-C).", "HSE06 single point with band energies (12 atoms, 25 k-points, bands at 5 k-points, spin-polarised): 4.2 min on 16 vCPUs (AMD EPYC).", "r²SCAN+rVV10 single point with independent-particle optics (12 atoms, 288 k-points, 213 bands, k·p interpolation between the k-points, spin-polarised): 3.4 min on 16 vCPUs (Intel Xeon).", "r²SCAN+rVV10 single point with independent-particle optics (12 atoms, 288 k-points, 1 k-point for the optics, 65 empty bands, spin-polarised): 2.6 min on 16 vCPUs (Intel Xeon).", "Together these used 3.7 vCPU-hours."]}}